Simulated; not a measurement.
{"formula": "Ba2PdAuBi2", "space_group": "P-6m2", "property": "relaxed structure and formation energy", "method": {"name": "r²SCAN+rVV10", "program": "our DFT code", "known_error": "On compounds with a large volume per atom in our tests, it missed measured formation enthalpies by 0.06 eV per atom and volumes by 1.7% on average. Its competing phases and elements may have used one too. Put on one zero, their energies agreed within 0.13 meV per atom in nine of ten, but about one magnetic run in fifty ended in another state."}, "notes": ["A learned potential took the relaxation's first steps, and DFT finished it. No distortion of lower symmetry was looked for, except any that an order of spins or orbitals brings, so the crystal may be unstable against one.", "The hull is built from a list of measured and predicted phases of these elements, in the same method. Most of those were relaxed by a learned potential and then loosely by DFT, which in a few left the potential's cell as it was.", "In our tests the cohesive energies of 22 transition metals missed by 0.4 eV per atom on average, and a compound carries its elements' errors in proportion.", "Without spin–orbit coupling, which lowers free atoms of Tl, Pb, Bi and Po, the cohesive energy is too high.", "The states at the Fermi level are averaged over about 0.1 eV.", "A label such as Bi1 counts that element's sites, in the structure's order.", "The formation energy is relative to bcc Ba, fcc Pd (ferromagnetic in r²SCAN+rVV10, unlike the real metal; the moments lower that metal by about 10 meV per Pd atom), fcc Au and rhombohedral Bi.", "Our list of phases has no other structure of this formula, so none was compared."], "values": {"formation_energy_eV_per_atom": -0.883, "energy_above_hull_meV_per_atom": 0, "cohesive_energy_eV_per_atom": 3.85, "band_gap_eV": 0.0, "states_at_fermi_level_per_eV_per_atom": 0.25, "unenhanced_sommerfeld_coefficient_mJ_per_K2_per_mol_of_atoms": 0.6, "density_g_per_cm3": 8.64, "volume_Å3_per_atom": 31.89, "magnetic_order": "none", "formation_energy_with_spin_orbit_eV_per_atom": -0.865, "band_gap_with_spin_orbit_eV": 0.0, "states_at_fermi_level_with_spin_orbit_per_eV_per_atom": null, "dimensions_of_bonding": 3, "is_polar": false, "nearest_neighbours_Å": {"Au–Bi": 2.77, "Pd–Bi": 2.77, "Ba–Pd": 3.62}, "neighbours": {"Ba": "3 Pd at 3.62 Å, 6 Bi (3 at 3.62 and 3 at 3.71 Å) and 3 Au at 3.71 Å", "Pd": "3 Bi at 2.77 Å and 6 Ba at 3.62 Å", "Au": "3 Bi at 2.77 Å and 6 Ba at 3.71 Å", "Bi1": "3 Au at 2.77 Å and 6 Ba at 3.71 Å", "Bi2": "3 Pd at 2.77 Å and 6 Ba at 3.62 Å"}, "lowest_mixture_of_other_formulas": [{"formula": "BaAuBi", "space_group": "P6_3/mmc", "share_of_atoms": 0.5, "formation_energy_eV_per_atom": -0.918}, {"formula": "BaPdBi", "space_group": "P-6m2", "share_of_atoms": 0.5, "formation_energy_eV_per_atom": -0.845, "structure_is_by_analogy": true}], "energy_above_that_mixture_meV_per_atom": -1}, "structure": {"cell": {"a": 4.789, "c": 9.634}, "sites": [["Ba", "2g", 0, 0, 0.2429], ["Pd", "1c", "1/3", "2/3", 0], ["Au", "1f", "2/3", "1/3", 0.5], ["Bi", "1d", "1/3", "2/3", 0.5], ["Bi", "1e", "2/3", "1/3", 0]], "relaxed_in": "r²SCAN+rVV10", "before_relaxation": {"source": "a calculated one from the Open Quantum Materials Database", "space_group": "P-6m2", "cell": {"a": 4.846, "c": 9.72}, "sites": [["Ba", "2g", 0, 0, 0.2414], ["Pd", "1c", "1/3", "2/3", 0], ["Au", "1f", "2/3", "1/3", 0.5], ["Bi", "1d", "1/3", "2/3", 0.5], ["Bi", "1e", "2/3", "1/3", 0]]}}, "notes_on_the_results": {"notes": ["The values with spin–orbit coupling rest on a further run, with no atom moved. All the others leave it out. In our tests on six compounds, our DFT code and VASP differed by 0.01 eV per atom on average in the coupling's effect on the formation energy. Its states at the Fermi level have no value with spin–orbit coupling, since the further runs, on their own k-points, don't agree well enough with the ground state.", "No lower state came from starting with parallel or opposed spins."]}, "run_times": {"relaxation_and_ground_state": ["The learned potential PET-MAD, first guess at the structure, which DFT may not use (6 atoms): 13 s on 4 vCPUs (AMD EPYC).", "Our DFT code, r²SCAN+rVV10 single point, 6 runs (6 atoms): from 11 s (256 k-points, light settings) to 24 s (605 k-points) on 4 vCPUs (AMD EPYC), summing to 1.8 min.", "Our DFT code, r²SCAN+rVV10 single point, 3 runs (12 atoms, 128 k-points, spin-polarised, light settings): 18 to 24 s each on 16 vCPUs (AMD EPYC), summing to 65 s.", "Our DFT code, r²SCAN+rVV10 relaxation (6 atoms, 256 k-points, 5 steps): 29 s on 4 vCPUs (AMD EPYC).", "Our DFT code, r²SCAN+rVV10 single point with band energies (6 atoms, 256 k-points, bands at 114 k-points): 15 s on 16 vCPUs (AMD EPYC).", "Our DFT code, r²SCAN+rVV10 single point with density of states (6 atoms, 108 k-points, 864-point k-mesh for the density of states): 21 s on 4 vCPUs (AMD EPYC).", "Our DFT code, r²SCAN+rVV10+SOC single point with density of states (6 atoms, 108 k-points, 864-point k-mesh for the density of states): 25 s on 16 vCPUs (AMD EPYC).", "Together these used 39 vCPU-minutes."]}}